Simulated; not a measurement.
{"formula": "Sc12Co6Te", "space_group": "Im-3", "property": "orbital make-up of the electronic states", "method": {"name": "r²SCAN, with Löwdin's projections of the states", "program": "our DFT code", "known_error": "In our tests on 61 crystals, our DFT code and VASP agreed within 0.05 eV on a centre and 1 point on a share nine times in ten, but another choice of orbitals often changes a share by 10 to 60% of itself, and typically moves a centre by 0.1 eV, or by 0.3 for an early metal's d and 0.7 for a metal's p."}, "notes": ["Our DFT code projects the states on free atoms' orbitals, made orthogonal by Löwdin's method, and our own script averages over energy, so counts and shares are approximate.", "A shell's centre is the mean energy of the middle 80% of its filled states, over all its element's atoms, and its marks are the means around their 10% and 90% points. Its count includes its share of the bonds, so a formally empty shell has one too.", "Energies are from the Fermi level, and states are counted down to −12 eV, or −17 for Sc 3d, Te 5s and Te 5p. A shell may have gaps between its marks, so its centre is a mean and needn't be a level. Weight in a distant band can pull a mark far out, and the centre too.", "Densities of states are of both spins, and are converged to about 5%, except beside narrow peaks and in dips. Those at the Fermi level are averaged over about 0.1 eV, so beside a steep edge they take in its tail.", "The rest of the states lies in shells that aren't named, such as most elements' outer s, or in no orbital, as between the atoms. Most metals' empty p shells aren't projected on, so their neighbours' counts and shares take in part of that weight.", "The d shell of Sc is wide enough to take in part of the neighbours' states, so its weight in the filled states and at the Fermi level can be too high.", "These states are calculated without spin–orbit coupling, which would split Te 5p.", "The remaining notes are on the crystal's structure and ground state.", "r²SCAN can give a metal moments that are too large, or that the real one lacks, and can choose the wrong order."], "structure": {"cell": {"a": 9.003}, "sites": [["Sc", "24g", 0, 0.2012, 0.3007], ["Co", "12e", 0.1192, 0, 0.5], ["Te", "2a", 0, 0, 0]], "relaxed_in": "r²SCAN", "starting_structure": "a calculated one from the Alexandria database"}, "values": {"filled_shells": {"Sc 3d": {"electrons_per_atom": 1.9, "centre_eV": -1.61, "lower_mark_eV": -3.4, "upper_mark_eV": -0.4}, "Co 3d": {"electrons_per_atom": 8.0, "centre_eV": -1.95, "lower_mark_eV": -3.1, "upper_mark_eV": -0.9}, "Te 5s": {"electrons_per_atom": 1.7, "centre_eV": -12.95, "lower_mark_eV": -13.0, "upper_mark_eV": -11.2}, "Te 5p": {"electrons_per_atom": 4.7, "centre_eV": -4.79, "lower_mark_eV": -5.6, "upper_mark_eV": -2.5}}, "states_at_the_fermi_level_per_eV_per_atom": 0.58, "mean_states_per_eV_per_atom_in_ranges_from_the_fermi_level": {"−1.5 to 0 eV": 1.09, "−0.3 to 0 eV": 0.48, "0 to 0.3 eV": 0.69, "0 to 1.5 eV": 1.14}, "shares_at_the_fermi_level_percent": {"Sc 3d": 54, "Co 3d": 28, "Te 5p": 1, "the rest": 17}, "states_at_the_fermi_level_per_eV_per_atom_of_its_element": {"Sc 3d": 0.49, "Co 3d": 0.51, "Te 5s": 0.012, "Te 5p": 0.07}}, "ground_state": {"method": "r²SCAN", "program": "our DFT code", "energy_above_hull_meV_per_atom": 53, "magnetic_order": "ferromagnetic"}, "notes_on_the_results": {"notes": ["Within 1.5 eV of the Fermi level the density of states, per eV and atom and averaged over about 0.1 eV, is highest (2.18) at −1.45 eV. It stays above half of that from −2.68 to −0.68 eV, which reaches beyond those 1.5 eV. Within 1.5 eV of the Fermi level it is lowest (0.42) at −0.25 eV."]}, "run_times": {"this_property": ["Our DFT code, r²SCAN single point with density of states (19 atoms, 6×6×6 k-mesh, 11×11×11 k-mesh for the density of states, spin-polarised): 59 s on 16 vCPUs (AMD EPYC)."]}}